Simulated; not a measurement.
{"formula": "Ca2In5Bi", "space_group": "Pbam", "property": "plasma frequency and Fermi velocity", "method": {"name": "r²SCAN", "program": "The DFT code and BoltzTraP2 26.3.1", "known_error": "In our tests on 28 metals, its plasma frequencies missed the measured ones by 13% in the median and were mostly too high, most of all in the magnets Fe and FeSn, at 1.7 and 2.6 times the measured."}, "notes": ["BoltzTraP2 interpolated the bands from 4142 irreducible k-points. The sums over the Fermi surface are at 300 K, without spin–orbit coupling. The plasma frequency is Drude's, unscreened. All electrons are taken to have one mean free path λ, which isn't calculated. Correlations that make electrons heavier are left out."], "structure": {"cell": {"a": 6.764, "b": 13.533, "c": 4.681}, "sites": [["Ca", "4g", 0.2303, 0.3799, 0], ["In", "2b", 0, 0, 0.5], ["In", "4g", 0.2217, 0.1345, 0], ["In", "4h", 0.0249, 0.7531, 0.5], ["Bi", "2d", 0, 0.5, 0.5]], "relaxed_in": "r²SCAN", "starting_structure": "a calculated one from the Alexandria database"}, "values": {"plasma_frequency_eV": 5.27, "rms_fermi_velocity_1e5_m_per_s": 7.96, "resistivity_times_mean_free_path_1e-16_ohm_m2": 15.2, "lowest_plasma_frequency_eV": 5.23, "highest_plasma_frequency_eV": 5.35, "resistivity_times_mean_free_path_along_best_axis_1e-16_ohm_m2": 14.7, "resistivity_times_mean_free_path_along_worst_axis_1e-16_ohm_m2": 15.8}, "ground_state": {"method": "r²SCAN", "program": "dft", "energy_above_hull_meV_per_atom": 50, "magnetic_order": "none"}, "notes_on_the_results": {"notes": ["The plasma frequency is 5.35 eV along b, 5.24 along c and 5.23 along a, with a root mean square of 5.27. On their own k-mesh, these sums have 0.45 states per eV and atom at the Fermi level.", "The resistivity times λ is 14.7 × 10⁻¹⁶ Ω m² along b, 15.2 along a and 15.8 along c, with a harmonic mean of 15.2."]}, "run_times": {"this_property": ["r²SCAN single point with band energies, 13 runs (16 atoms, 96 k-points): from 10 s (bands at 42 k-points) to 93 s (bands at 1,540 k-points) on 16 vCPUs (AMD EPYC), summing to 10 min.", "BoltzTraP2, band interpolation and Boltzmann transport, 5 runs (16 atoms, 8 bands): from 5 s (42 irreducible k-points) to 19 s (1,540 irreducible k-points) on 4 vCPUs (AMD EPYC), summing to 48 s.", "BoltzTraP2, band interpolation and Boltzmann transport (16 atoms, 8 bands, 4,142 irreducible k-points): 55 s on 32 vCPUs (Intel Xeon).", "Together these used 3.3 vCPU-hours."]}}